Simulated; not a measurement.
{"formula": "Dy3Cu4Sn4", "space_group": "Immm", "property": "relaxed structure and formation energy", "method": {"name": "r²SCAN", "program": "our DFT code", "known_error": "On compounds of trivalent lanthanides with 4f in the core in our tests, it missed measured volumes by 1.5% and five formation enthalpies by 0.1 eV per atom on average. Its competing phases and elements may have used one too. Put on one zero, their energies agreed within 0.13 meV per atom in nine of ten, but about one magnetic run in fifty ended in another state."}, "notes": ["A learned potential took the relaxation's first steps, and DFT finished it. No distortion of lower symmetry was looked for, except any that an order of spins or orbitals brings, so the crystal may be unstable against one.", "The values with spin–orbit coupling rest on a further run, with no atom moved. All the others leave it out. The coupling's change in the states at the Fermi level is from a coarse mesh of k-points, which in our tests left it up to 0.06 per eV per atom off.", "The hull is built from a list of measured and predicted phases of these elements, in the same method. Most of those were relaxed by a learned potential and then loosely by DFT, which in a few left the potential's cell as it was.", "The states at the Fermi level are averaged over about 0.1 eV.", "A label such as Dy1 counts that element's sites, in the structure's order.", "The formation energy is relative to hcp Dy (taken without spin, though weak 5d moments would lower it by about 20 meV per atom), fcc Cu and grey Sn.", "Dy is calculated as trivalent, with its 4f electrons held in the core, so their moment and levels are left out. Its PAW file is pslibrary's, regenerated with an added f projector that was set by agreement with VASP.", "Holding 4f in the core leaves false steps in formation energy from one lanthanide to the next. The energy above the hull mostly cancels these steps. r²SCAN puts grey tin, the reference for Sn, about 0.1 eV per atom too far below white tin, the metal (against the real difference in Mehl et al., arXiv:2010.07168). So a metal's formation energy can be about 0.1 eV too high for each Sn atom, as our fit to measured intermetallics also finds, with a wide scatter. That changes its energy above the hull only where elemental Sn is a competing phase. A frozen 4f shell overstates the lanthanides' contraction. In our r²SCAN tests against measured cells, insulators' volumes were typically 2% too large with Pr or Nd and 1 to 2% too small with Dy to Tm, against 0.5% too large with Y, La or Lu.", "Its values with spin–orbit coupling are our DFT code's without it, plus the changes that VASP finds in r²SCAN, since our DFT code can't add it with our PAW files that hold 4f electrons in the core."], "values": {"formation_energy_eV_per_atom": -0.569, "energy_above_hull_meV_per_atom": 0, "band_gap_eV": 0.0, "states_at_fermi_level_per_eV_per_atom": 0.19, "unenhanced_sommerfeld_coefficient_mJ_per_K2_per_mol_of_atoms": 0.45, "density_g_per_cm3": 9.0, "volume_Å3_per_atom": 20.4, "magnetic_order_without_4f_moments": "none", "formation_energy_with_spin_orbit_eV_per_atom": -0.567, "band_gap_with_spin_orbit_eV": 0.0, "states_at_fermi_level_with_spin_orbit_per_eV_per_atom": 0.19, "dimensions_of_bonding": 3, "is_polar": false, "nearest_neighbours_Å": {"Cu–Cu": 2.58, "Cu–Sn": 2.61, "Dy–Sn": 3.03}, "neighbours": {"Dy1": "6 Sn (4 at 3.03 and 2 at 3.16 Å)", "Dy2": "6 Sn (2 at 3.14 and 4 at 3.26 Å), 6 Cu (4 at 3.15 and 2 at 3.17 Å) and 3 Dy (1 at 3.85 and 2 at 3.96 Å) [2 more Sn at 3.67 Å]", "Cu": "1 Cu at 2.58 Å, 4 Sn (1 at 2.61, 2 at 2.65 and 1 at 2.72 Å) and 3 Dy (2 at 3.15 and 1 at 3.17 Å)", "Sn1": "2 Cu at 2.61 Å, 1 Sn at 2.80 Å and 6 Dy (2 at 3.03 and 4 at 3.26 Å)", "Sn2": "6 Cu (4 at 2.65 and 2 at 2.72 Å) and 3 Dy (2 at 3.14 and 1 at 3.16 Å) [2 more Dy at 3.67 Å]"}, "lowest_mixture_of_other_formulas": [{"formula": "DyCuSn", "space_group": "P6_3mc", "share_of_atoms": 0.818, "formation_energy_eV_per_atom": -0.683, "structure_is_from": "the Materials Project"}, {"formula": "Cu", "share_of_atoms": 0.091}, {"formula": "Sn", "share_of_atoms": 0.091}], "energy_above_that_mixture_meV_per_atom": -10}, "structure": {"cell": {"a": 4.441, "b": 6.912, "c": 14.623}, "sites": [["Dy", "2a", 0, 0, 0], ["Dy", "4j", 0.5, 0, 0.3682], ["Cu", "8l", 0, 0.3132, 0.3295], ["Sn", "4h", 0, 0.2026, 0.5], ["Sn", "4i", 0, 0, 0.2164]], "relaxed_in": "r²SCAN", "before_relaxation": {"source": "a calculated one from the Materials Project", "space_group": "Immm", "cell": {"a": 4.439, "b": 6.905, "c": 14.656}, "sites": [["Dy", "2a", 0, 0, 0], ["Dy", "4j", 0.5, 0, 0.3682], ["Cu", "8l", 0, 0.3124, 0.3296], ["Sn", "4h", 0, 0.2025, 0.5], ["Sn", "4i", 0, 0, 0.2163]]}}, "measured": ["The measured magnetic order is antiferromagnetic, by neutron diffraction, on a powder (Wawrzyńska and Szytuła, Materials Science-Poland, 2006). The calculation holds the 4f electrons of Dy in the core, and so leaves out their moments.", "A real order can be non-collinear, or repeat over a longer distance than any of the few arrangements that are calculated."], "notes_on_the_results": {"notes": ["Another structure of this formula, one built by analogy with a form of Ho₃Cu₄Sn₄, in space group C2/m, is level with the crystal, and has nearly the same volume.", "The relaxed crystal is itself among the listed phases, one from the Materials Project, and the Materials Project or the COD lists a sample in its space group.", "No lower state came from starting with parallel spins."]}, "run_times": {"relaxation_and_ground_state": ["The learned potential PET-OMat, first guess at the structure, which DFT may not use (11 atoms): 7 s on 4 vCPUs (AMD EPYC).", "Our DFT code, r²SCAN single point, 5 runs (11 atoms): from 13 s (135 k-points, light settings) to 25 s (432 k-points) on 4 vCPUs (AMD EPYC), summing to 88 s.", "Our DFT code, r²SCAN relaxation (11 atoms, 200 k-points, 5 steps): 16 s on 16 vCPUs (AMD EPYC).", "Our DFT code, r²SCAN single point with band energies (11 atoms, 192 k-points, bands at 171 k-points): 13 s on 16 vCPUs (AMD EPYC)."]}}